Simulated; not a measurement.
{"title": "On amorphous AlF₃, Al(CH₃)₃ hands one CH₃ to one Al atom, and leaves with one of the surface's halogen atoms", "sort": "barrier of a ligand exchange", "process": "A model of a step in thermal atomic layer etching. Materials and reagents are varied systematically, so this pair needn't be a known or workable etch.", "equation": "F* + Al(CH₃)₃ → CH₃* + AlF(CH₃)₂", "notation": "A star marks what is bound to the surface. Each gas is the one written molecule, though some would condense or form dimers, as those of Al and Ga do strongly.", "surface": "amorphous AlF₃. The reacting atom is one of the top Al atoms, chosen for its low coordination. It starts with 5 F as neighbours, of which 1 F is terminal. Only paths that hand the ligand to that atom were searched.", "series": [{"series": "On fluorides and fluorinated surfaces, Al(CH₃)₃ hands one CH₃ to a metal atom, and leaves with one of the surface's halogen atoms", "what_changes": "the surface", "here": "amorphous AlF₃"}, {"series": "On surfaces of AlF₃, Al(CH₃)₃ hands one CH₃ to a metal atom, and leaves with one of the surface's halogen atoms", "what_changes": "the face or the site", "here": "amorphous AlF₃"}, {"series": "On amorphous AlF₃, a reagent hands one CH₃ to one Al atom, and leaves with one of the surface's halogen atoms", "what_changes": "the reagent", "here": "Al(CH₃)₃"}, {"series": "On amorphous AlF₃, M(CH₃)₃ hands one CH₃ to one Al atom, and leaves with one of the surface's halogen atoms", "what_changes": "the central atom M", "here": "Al"}, {"series": "On amorphous AlF₃, Al(CH₃)₂L hands one L to one Al atom, and leaves with one of the surface's halogen atoms", "what_changes": "the ligand L", "here": "CH₃"}, {"series": "On amorphous AlF₃, AlL₃ hands one L to one Al atom, and leaves with one of the surface's halogen atoms", "what_changes": "the ligand L", "here": "CH₃"}], "method": {"slab": "The slab is the lowest of 16 melts that were quenched within about 25 ps by the learned potential PET-MAD with D3(BJ). Both its sides were relaxed in r²SCAN+rVV10 before its lowest atoms were held. For this record DFT relaxed all but the 46 held atoms of the slab's 104 (Al₂₆F₇₈), in a periodic cell of 11.80 by 11.80 Å at 90° (1.39 nm²) that is 27.5 Å high.", "dft": "Plane-wave PAW DFT, with a cutoff of 570 eV (around which the plane waves fade out), the Γ point alone, Gaussian smearing of 0.02 eV and a dipole correction. Each gas is one molecule in a box, at the same cutoff. Structures were converged on r²SCAN+rVV10's own forces, to 0.03 eV/Å unless a doubt says otherwise, by our optimiser, in which a learned potential only chooses the next point. Each energy is then a single point with a search for lower electronic states, magnetic ones included. The values in HSE06-D3(BJ), rev-vdW-DF2, RPBE and ωB97M-V are such single points on r²SCAN+rVV10's structures, and not those methods' own minima or saddles. RPBE has no dispersion term, so can put a state that dispersion binds, as it does a large adsorbed molecule, far too high.", "search": "Paths were searched with the potential PET-MAD (PET-MAD-S 1.6, learned from r²SCAN without spin), with D3(BJ) added. From 45 choices of reacting atoms it relaxed 224 poses with the bonds half made, tried to climb from 36 of them to saddles, and drove the bonds from 20 other starts, and found 18 paths, repeats included. The choices were of these sorts: Al goes to a terminal F of the same Al atom; Al goes to a bridging F of the same Al atom; Al goes to a bridging F that isn't bonded to that Al atom. 2 of the lowest paths were then tried in DFT. The record gives one that runs downhill from the gas if there is one, and otherwise the lowest, preferring those without side reactions. Each saddle has a negative curvature in DFT, and was followed down on both sides. A lower path, or another reaction altogether, may exist. Any barrier between the gas and the path's start wasn't searched for in DFT. Where a path's products lie above its saddle, it was ranked mostly by their energy in the potential. The potential also searched for deeper bound states, from about 30 starts in which the ligand had already passed.", "zero_point_terms": "They are harmonic, from the vibrations of 19 atoms at and around the reacting bonds, with all the others held.", "warnings": "The optimiser's points go through the program's interface for dynamics, which can warn of a trajectory's energy whenever the search jumps to an unrelated structure. A real change of electronic state at a given structure shows against its single point, and is then listed as a doubt."}, "known_errors": ["This sort missed our check against the temperatures at which chlorosilanes begin to exchange Cl for F on fluoride powders, which tests only an order. Over 14 cases, the path's highest point over the free reagent in r²SCAN+rVV10 put 16 of 22 like pairs (73%) in the measured order, where the mark was 75% and chance gives 50%. No other reagent or sort of surface was tested. Si(CH₃)₄, which doesn't react, lay above SiCl₄ on 5 of the 5 fluorides that have both values, where the mark was 5 of 6. No single step's measured barrier was found.", "A search with twice the effort and another seed led DFT to a highest saddle or a product over 0.1 eV lower in 8 of 28 repeated cases (by up to 1.19 eV), and to another sort of outcome in 3. On bare oxides alone, it found a lower one in 4 of 7. A finer k-mesh changed 14 cases' energies by 0.003 eV on average (0.4% of their mean size), and by at most 0.01.", "Molecules and crystals passed our check of the changes between like cases, against measured or tabulated enthalpies, which include the vibrations that these energies lack. r²SCAN+rVV10's mean errors, with their shares of the enthalpies' mean size, were 0.17 eV (5%) for 19 sublimations of halides, 0.10 eV (9%) for 13 gaseous dimers and adducts, 0.31 eV (33%) for 9 gas reactions that each exchange two to four F for Cl (half of it from InF₃ alone) and 0.33 eV (35%) for 4 reactions that form gaseous acetylacetonates. In the first two groups its values mostly lie above the enthalpies. On r²SCAN+rVV10's structures the four shares were 4, 8, 50 and 52% in HSE06-D3(BJ); 11, 10, 39 and 46% in rev-vdW-DF2; 43, 42, 41 and 53% in RPBE; 4, 5, 35 and 24% in ωB97M-V.", "Energies are electronic ones, extrapolated to no smearing, with no zero-point, thermal or entropy terms and no spin–orbit coupling. They hold for this slab and coverage, and the slab's size wasn't varied for this case."], "doubts": ["An amorphous surface has many unlike sites, and this is one site of one small model."], "reacting_bonds": {"site_and_mechanism": "Al goes to a terminal F of the same Al atom", "bonds_to_form": ["C106–Al17", "Al105–F99"], "bonds_to_break": ["Al105–C106"], "bonds_free_to_break_or_stay": ["F99–Al17"]}, "outcome": "Two saddles were found on the path. This path's largest rise is from the path's end to the products apart. Off this path, a larger rise is the leaving molecule's desorption (with any later settling of the surface), after the exchange, from the most strongly bound state that a separate search found.", "values": [{"quantity": "barrier", "definition": "The energy of saddle 2 less that of intermediate 1. It's the path's largest rise from a minimum to a later saddle.", "eV": {"r²SCAN+rVV10": 0.16, "HSE06-D3(BJ)": 0.17, "rev-vdW-DF2": 0.1, "RPBE": 0.2, "ωB97M-V": 0.09}, "agreement": "The slab's 4 methods with dispersion span 0.08 eV, or 50% of r²SCAN+rVV10's value.", "zero_point_term_to_add_eV": {"r²SCAN+rVV10": -0.03}}, {"quantity": "saddle's energy from the gas", "definition": "The energy of saddle 1 less that of the reactants apart. It's negative where the saddle lies below the gas's level.", "eV": {"r²SCAN+rVV10": -0.72, "HSE06-D3(BJ)": -0.65, "rev-vdW-DF2": -0.53, "RPBE": 0.02, "ωB97M-V": -0.68}, "agreement": "The slab's 4 methods with dispersion agree on the sign, and span 0.19 eV, or 26% of r²SCAN+rVV10's value.", "zero_point_term_to_add_eV": {"r²SCAN+rVV10": 0.06}}, {"quantity": "reverse barrier", "definition": "The energy of saddle 1 less that of the path's end. It's the largest such rise on the way back from the path's end.", "eV": {"r²SCAN+rVV10": 0.79, "HSE06-D3(BJ)": 0.83, "rev-vdW-DF2": 0.83, "RPBE": 0.73, "ωB97M-V": 0.83}, "agreement": "The slab's 4 methods with dispersion span 0.04 eV, or 5% of r²SCAN+rVV10's value.", "zero_point_term_to_add_eV": {"r²SCAN+rVV10": -0.02}}, {"quantity": "largest rise", "definition": "Each method's own largest rise from one state to a later one, between the reactants and the products, among the path's states that it calculated. In r²SCAN+rVV10 it's from the path's end to the products apart.", "eV": {"r²SCAN+rVV10": 1.3, "HSE06-D3(BJ)": 1.24, "rev-vdW-DF2": 1.08, "RPBE": 0.46, "ωB97M-V": 1.25}, "agreement": "The slab's 4 methods with dispersion span 0.22 eV, or 17% of r²SCAN+rVV10's value.", "zero_point_term_to_add_eV": {"r²SCAN+rVV10": -0.06}}, {"quantity": "adsorption energy", "definition": "The energy of intermediate 1 less that of the reactants apart. It's negative where the gas binds. That state is a chemically bound adduct, with Al105–F99 formed. Only places near the reacting sites were searched.", "eV": {"r²SCAN+rVV10": -1.15, "HSE06-D3(BJ)": -1.05, "rev-vdW-DF2": -0.94, "RPBE": -0.33, "ωB97M-V": -1.09}, "agreement": "The slab's 4 methods with dispersion agree on the sign, and span 0.21 eV, or 18% of r²SCAN+rVV10's value. RPBE, without dispersion, has the same sign as r²SCAN+rVV10.", "zero_point_term_to_add_eV": {"r²SCAN+rVV10": 0.09}}, {"quantity": "reaction energy", "definition": "The energy of the products apart less that of the reactants apart. It's negative where the step releases energy. The surface after was relaxed from this path's end, and may not be in its lowest form.", "eV": {"r²SCAN+rVV10": -0.22, "HSE06-D3(BJ)": -0.24, "rev-vdW-DF2": -0.29, "RPBE": -0.25, "ωB97M-V": -0.26}, "agreement": "The slab's 4 methods with dispersion agree on the sign, and span 0.07 eV, or 32% of r²SCAN+rVV10's value. RPBE, without dispersion, has the same sign as r²SCAN+rVV10.", "zero_point_term_to_add_eV": {"r²SCAN+rVV10": 0.01}}, {"quantity": "reaction energy before anything leaves", "definition": "The energy of the path's end less that of the reactants apart.", "eV": {"r²SCAN+rVV10": -1.52, "HSE06-D3(BJ)": -1.48, "rev-vdW-DF2": -1.37, "RPBE": -0.71, "ωB97M-V": -1.5}, "agreement": "The slab's 4 methods with dispersion agree on the sign, and span 0.15 eV, or 10% of r²SCAN+rVV10's value. RPBE, without dispersion, has the same sign as r²SCAN+rVV10.", "zero_point_term_to_add_eV": {"r²SCAN+rVV10": 0.07}}, {"quantity": "desorption energy of what leaves", "definition": "The energy of the products apart less that of the path's end. It includes the surface's relaxation afterwards, and no barrier to it was searched for.", "eV": {"r²SCAN+rVV10": 1.3, "HSE06-D3(BJ)": 1.24, "rev-vdW-DF2": 1.08, "RPBE": 0.46, "ωB97M-V": 1.25}, "agreement": "The slab's 4 methods with dispersion agree on the sign, and span 0.22 eV, or 17% of r²SCAN+rVV10's value. RPBE, without dispersion, has the same sign as r²SCAN+rVV10.", "zero_point_term_to_add_eV": {"r²SCAN+rVV10": -0.06}}, {"quantity": "energy of the deepest bound state that a separate search found", "definition": "From the reactants apart. The potential proposed it, and DFT relaxed it. The way into it wasn't calculated. In it the exchange is done, and the molecule that is to leave is still adsorbed. It has the bonds Al8–F64 1.80, Al17–C106 1.92, F64–Al105 1.90, F99–Al105 1.90, Al105–C110 1.94 and Al105–C114 1.93 Å.", "eV": {"r²SCAN+rVV10": -2.58, "HSE06-D3(BJ)": -2.45, "rev-vdW-DF2": -2.3, "RPBE": -1.38, "ωB97M-V": -2.54}, "agreement": "The slab's 4 methods with dispersion agree on the sign, and span 0.28 eV, or 11% of r²SCAN+rVV10's value. RPBE, without dispersion, has the same sign as r²SCAN+rVV10."}, {"quantity": "rise from that state", "definition": "The energy of the leaving gas and the surface after the step, less that state's. It is the leaving molecule's desorption (with any later settling of the surface), after the exchange, from the most strongly bound state that a separate search found. It matters only if the molecule reaches that state. The other values count from the path's own states.", "eV": {"r²SCAN+rVV10": 2.36, "HSE06-D3(BJ)": 2.21, "rev-vdW-DF2": 2.01, "RPBE": 1.13, "ωB97M-V": 2.28}, "agreement": "The slab's 4 methods with dispersion span 0.35 eV, or 15% of r²SCAN+rVV10's value."}], "rate_constants": {"about": "log₁₀ of rates in s⁻¹ over one saddle at one site, by harmonic transition-state theory. Each takes its method's energies, and r²SCAN+rVV10's quantum vibrations of the atoms that the zero-point terms cover, with those under 50 cm⁻¹ raised to that. The spread is that of the methods with dispersion. It isn't the whole error, since tunnelling, other paths, anharmonic motion and the other atoms' entropy are left out. None is given where a barrier is too low for the theory, or from a molecule that the method binds by under 3kT. They haven't been checked against measurements, and aren't rates of growth or etching.", "tables": [{"of": "From the gas over saddle 1. It's for a free site and an ideal gas at 1 Torr, and holds while adsorbed molecules mostly desorb again. None is given where they would mostly fill the site. The products lie above this saddle, so the whole step can be far slower.", "rates": [{"celsius": 250, "log10_per_second": {"r²SCAN+rVV10": null, "HSE06-D3(BJ)": null, "rev-vdW-DF2": 3.9, "RPBE": -1.4, "ωB97M-V": null}}, {"celsius": 350, "log10_per_second": {"r²SCAN+rVV10": null, "HSE06-D3(BJ)": 4.2, "rev-vdW-DF2": 3.3, "RPBE": -1.2, "ωB97M-V": 4.4}}]}, {"of": "From intermediate 1 over saddle 2. The molecule can desorb instead, so this doesn't rank gases by how readily they react. The products lie above this saddle, so the whole step can be far slower.", "rates": [{"celsius": 150, "log10_per_second": {"r²SCAN+rVV10": 11.1, "HSE06-D3(BJ)": 11.0, "rev-vdW-DF2": 11.8, "RPBE": 10.6, "ωB97M-V": 11.9}, "spread_in_decades": 0.9}, {"celsius": 250, "log10_per_second": {"r²SCAN+rVV10": 11.5, "HSE06-D3(BJ)": 11.4, "rev-vdW-DF2": 12.0, "RPBE": 11.0, "ωB97M-V": 12.0}, "spread_in_decades": 0.6}, {"celsius": 350, "log10_per_second": {"r²SCAN+rVV10": 11.7, "HSE06-D3(BJ)": 11.6, "rev-vdW-DF2": 12.1, "RPBE": 11.3, "ωB97M-V": 12.2}, "spread_in_decades": 0.6}]}, {"of": "Backwards from the path's end over saddle 1. The molecule can desorb instead, so this doesn't rank gases by how readily they react.", "rates": [{"celsius": 150, "log10_per_second": {"r²SCAN+rVV10": 3.4, "HSE06-D3(BJ)": 3.0, "rev-vdW-DF2": 2.9, "RPBE": 4.1, "ωB97M-V": 3.0}, "spread_in_decades": 0.5}, {"celsius": 250, "log10_per_second": {"r²SCAN+rVV10": 5.2, "HSE06-D3(BJ)": 4.8, "rev-vdW-DF2": 4.8, "RPBE": 5.8, "ωB97M-V": 4.8}, "spread_in_decades": 0.4}, {"celsius": 350, "log10_per_second": {"r²SCAN+rVV10": 6.4, "HSE06-D3(BJ)": 6.1, "rev-vdW-DF2": 6.0, "RPBE": 6.9, "ωB97M-V": 6.1}, "spread_in_decades": 0.4}]}]}, "notes": ["The bond Al105–F99 is already made at the path's start, so the reagent is chemically bound there, and any barrier to that bond's forming is unknown."], "states": {"about": "All of these are r²SCAN+rVV10's, unless a key names another method. An atom's number is its place in the cell, and a bonded neighbour is any atom within about 1.3 times the sum of the covalent radii, which at a saddle can be a mere contact. Energies count from the surface before the step, with any arriving gas far away. An imaginary wavenumber is from DFT's curvature along a direction that the optimiser's model gave, so its size is a lower limit. Stiff vibrations are the harmonic ones above 1300 cm⁻¹, of the atoms around the reacting bonds alone. A slab's gap and edges are those of the whole thin slab at its k-points, surface states and underside included, so they aren't the material's own. Where a molecule has no bound empty level, its LUMO is a state of its box. The dipole is the whole cell's, and is positive where its positive end is on top.", "in_order": [{"state": "the surface before the step", "is": "a minimum", "lengths_Å": {"F99–Al17": 1.64}, "bonded_neighbours_Å": {"Al17": "F99 1.64, F79 1.80, F37 1.80, F102 1.83, F95 1.86", "F99": "Al17 1.64"}, "bader_charges_e": {"Al17": 2.64, "F99": -0.86}, "gap_eV": {"r²SCAN+rVV10": 6.56, "HSE06-D3(BJ)": 7.94}, "band_edges_from_the_vacuum_eV": {"r²SCAN+rVV10": {"highest_filled": -9.36, "lowest_empty": -2.8}, "HSE06-D3(BJ)": {"highest_filled": -10.57, "lowest_empty": -2.63}}, "dipole_e_Å": 0.62}, {"state": "the arriving gas", "is": "a molecule of AlC₃H₉", "lengths_Å": {"Al105–C106": 1.95}, "bonded_neighbours_Å": {"Al105": "C106 1.95, C110 1.95, C114 1.95", "C106": "H107 1.09, H108 1.09, H109 1.10, Al105 1.95"}, "bader_charges_e": {"Al105": 2.35, "C106": -0.75}, "homo_lumo_gap_eV": {"r²SCAN+rVV10": 5.76, "HSE06-D3(BJ)": 6.42}}, {"state": "the adsorbed complex", "is": "a minimum off the path, the lowest that was found with the gas whole (but for the path's own adduct), which may lie at another site", "energy_eV": -0.81, "lengths_Å": {"Al105–C106": 1.96, "Al105–F99": 2.0, "Al105–Al17": 3.41}, "bonded_neighbours_Å": {"Al17": "F99 1.68, F79 1.78, F37 1.79, F102 1.81, F95 1.83", "F99": "Al17 1.68, Al105 2.00", "Al105": "C106 1.96, C110 1.98, C114 1.98, F99 2.00", "C106": "H107 1.09, H109 1.09, H108 1.10, Al105 1.96"}, "bader_charges_e": {"Al17": 2.65, "F99": -0.91, "Al105": 2.41, "C106": -0.72, "sum over the atoms from the gas": 0.04}, "gap_eV": {"r²SCAN+rVV10": 3.18, "HSE06-D3(BJ)": 3.99}, "dipole_e_Å": 0.36}, {"state": "the path's start", "is": "a minimum", "energy_eV": -0.77, "lengths_Å": {"C106–Al17": 3.59, "Al105–F99": 2.03, "Al105–C106": 1.97, "F99–Al17": 1.68}}, {"state": "saddle 1", "is": "a saddle", "energy_eV": -0.72, "lengths_Å": {"C106–Al17": 3.02, "Al105–F99": 1.96, "Al105–C106": 2.0, "F99–Al17": 1.7}, "angles_deg": {"Al105–C106–Al17": 74, "F99–Al17–C106": 69, "C106–Al105–F99": 93, "Al17–F99–Al105": 116}, "imaginary_wavenumber_per_cm": 75, "bonded_neighbours_Å": {"Al17": "F99 1.70, F79 1.78, F37 1.79, F102 1.83, F95 1.85", "F99": "Al17 1.70, Al105 1.96", "Al105": "C114 1.95, C110 1.97, C106 2.00, F99 1.96", "C106": "H109 1.09, H107 1.10, H108 1.10, Al105 2.00"}, "bader_charges_e": {"Al17": 2.65, "F99": -0.92, "Al105": 2.41, "C106": -0.73}, "gap_eV": {"r²SCAN+rVV10": 3.38, "HSE06-D3(BJ)": 4.19}, "dipole_e_Å": 0.47}, {"state": "intermediate 1", "is": "a minimum", "energy_eV": -1.15, "lengths_Å": {"C106–Al17": 2.11, "Al105–F99": 1.8, "Al105–C106": 2.17, "F99–Al17": 1.82}, "bonded_neighbours_Å": {"Al17": "F79 1.81, F37 1.81, F99 1.82, F102 1.95, F95 1.96, C106 2.11", "F99": "Al105 1.80, Al17 1.82", "Al105": "F99 1.80, C110 1.94, C114 1.94, C106 2.17", "C106": "H109 1.09, H107 1.09, H108 1.10, Al17 2.11, Al105 2.17"}, "bader_charges_e": {"Al17": 2.62, "F99": -0.92, "Al105": 2.43, "C106": -0.84}, "gap_eV": {"r²SCAN+rVV10": 4.71, "HSE06-D3(BJ)": 5.51}, "dipole_e_Å": 1.27}, {"state": "saddle 2", "is": "a saddle", "energy_eV": -0.99, "lengths_Å": {"C106–Al17": 2.0, "Al105–F99": 1.76, "Al105–C106": 2.65, "F99–Al17": 1.91}, "angles_deg": {"Al105–C106–Al17": 80, "F99–Al17–C106": 88, "C106–Al105–F99": 73, "Al17–F99–Al105": 112}, "imaginary_wavenumber_per_cm": 74, "bonded_neighbours_Å": {"Al17": "F79 1.82, F37 1.83, F99 1.91, F102 1.97, F95 2.02, C106 2.00", "F99": "Al105 1.76, Al17 1.91", "Al105": "F99 1.76, C114 1.93, C110 1.94", "C106": "H109 1.09, H107 1.10, H108 1.11, Al17 2.00"}, "bader_charges_e": {"Al17": 2.6, "F99": -0.92, "Al105": 2.42, "C106": -0.69}, "gap_eV": {"r²SCAN+rVV10": 5.1, "HSE06-D3(BJ)": 5.91}, "dipole_e_Å": 1.41}, {"state": "the path's end", "is": "a minimum", "energy_eV": -1.52, "lengths_Å": {"C106–Al17": 1.94, "Al105–F99": 1.8, "Al105–C106": 3.71, "F99–Al17": 1.87}, "bonded_neighbours_Å": {"Al17": "F79 1.83, F102 1.86, F99 1.87, F37 1.89, C106 1.94", "F99": "Al105 1.80, Al17 1.87", "Al105": "F99 1.80, F31 1.88, C114 1.93, C110 1.94", "C106": "H107 1.09, H109 1.09, H108 1.09, Al17 1.94"}, "bader_charges_e": {"Al17": 2.56, "F99": -0.92, "Al105": 2.46, "C106": -0.71}, "gap_eV": {"r²SCAN+rVV10": 4.9, "HSE06-D3(BJ)": 5.73}, "dipole_e_Å": 1.26, "other_bonds_since_the_reactants": "F31–Al105 formed, and Al17–F95 parted"}, {"state": "the surface after the step", "is": "a minimum", "lengths_Å": {"C106–Al17": 1.92}, "stiff_vibrations_per_cm": [1449, 1453, 3023, 3088, 3110], "bonded_neighbours_Å": {"Al17": "F79 1.82, F37 1.83, F102 1.87, F95 1.90, C106 1.92", "C106": "H109 1.09, H108 1.09, H107 1.09, Al17 1.92"}, "bader_charges_e": {"Al17": 2.56, "C106": -0.75}, "gap_eV": {"r²SCAN+rVV10": 5.5, "HSE06-D3(BJ)": 6.39}, "band_edges_from_the_vacuum_eV": {"r²SCAN+rVV10": {"highest_filled": -7.88, "lowest_empty": -2.38}, "HSE06-D3(BJ)": {"highest_filled": -8.59, "lowest_empty": -2.21}}, "dipole_e_Å": 0.96}, {"state": "the leaving gas", "is": "a molecule of AlC₂H₆F", "lengths_Å": {"Al105–F99": 1.66}, "bonded_neighbours_Å": {"F99": "Al105 1.66", "Al105": "F99 1.66, C114 1.94, C110 1.94"}, "bader_charges_e": {"F99": -0.89, "Al105": 2.41}, "homo_lumo_gap_eV": {"r²SCAN+rVV10": 6.15, "HSE06-D3(BJ)": 6.69}}]}, "structures": {"about": "Positions in Å of the reacting groups and the atoms that hold them, with the vacuum along +z. The minima and saddles are r²SCAN+rVV10's. The slab is periodic in its plane, so two bonded atoms may be printed a cell apart.", "the path's start": "Al17 8.90 16.96 14.95; F31 12.02 12.95 16.10; F37 7.12 16.93 14.78; F79 10.67 17.08 14.79; F95 8.91 18.78 14.82; F99 8.97 16.29 16.50; F102 8.95 15.67 13.68; Al105 10.15 16.81 18.06; C106 9.71 18.74 17.96; H107 8.64 18.94 17.86; H108 10.02 19.24 18.88; H109 10.23 19.27 17.15; C110 11.95 16.31 17.40; H111 12.61 16.05 18.24; H112 11.93 15.43 16.75; H113 12.43 17.13 16.86; C114 9.32 15.70 19.44; H115 8.25 15.92 19.57; H116 9.41 14.63 19.21; H117 9.79 15.85 20.41", "saddle 1": "Al17 8.91 16.92 14.98; F31 12.03 12.99 16.10; F37 7.13 16.95 14.81; F79 10.68 17.07 14.83; F95 8.92 18.76 14.79; F99 8.97 15.80 16.26; F102 8.95 15.73 13.60; Al105 9.69 16.45 17.96; C106 9.03 18.31 17.66; H107 8.02 18.46 17.25; H108 8.94 18.67 18.69; H109 9.70 19.01 17.17; C110 11.63 16.19 17.71; H111 12.15 16.10 18.67; H112 11.84 15.27 17.16; H113 12.09 17.03 17.17; C114 8.70 15.36 19.24; H115 7.62 15.46 19.14; H116 8.93 14.29 19.13; H117 8.95 15.62 20.28", "saddle 2": "Al17 8.95 16.81 15.20; F31 11.89 13.10 16.08; F37 7.16 16.84 14.79; F79 10.71 17.03 14.82; F95 8.96 18.79 14.78; F99 9.32 15.02 15.77; F102 8.97 15.79 13.51; Al105 10.13 14.98 17.32; C106 8.88 17.31 17.13; H107 7.95 17.87 17.26; H108 8.81 16.58 17.96; H109 9.69 18.00 17.39; C110 11.86 15.83 17.56; H111 11.85 16.48 18.44; H112 12.62 15.07 17.72; H113 12.16 16.45 16.71; C114 9.22 13.78 18.52; H115 8.15 13.71 18.32; H116 9.64 12.77 18.43; H117 9.34 14.07 19.57", "the path's end": "Al17 8.91 16.36 15.31; F31 11.80 13.00 16.03; F37 7.16 16.71 14.71; F79 10.53 17.03 14.81; F95 9.01 19.39 14.89; F99 9.59 14.74 15.96; F102 8.94 15.47 13.67; Al105 10.79 14.14 17.14; C106 8.60 17.13 17.06; H107 8.24 18.16 16.98; H108 7.86 16.56 17.63; H109 9.52 17.16 17.66; C110 12.11 15.52 17.49; H111 11.83 16.17 18.33; H112 13.08 15.08 17.75; H113 12.27 16.19 16.64; C114 9.88 12.96 18.36; H115 9.28 12.21 17.84; H116 10.58 12.41 19.01; H117 9.21 13.51 19.02", "the deeper bound state": "Al8 13.90 19.99 13.87; Al17 8.90 16.91 15.08; Al19 14.77 16.71 14.29; F37 7.12 16.97 14.73; F64 13.74 20.12 15.66; F79 10.68 17.10 14.79; F95 8.91 18.81 14.82; F99 14.50 16.99 16.05; F102 8.96 15.66 13.69; Al105 14.09 18.67 16.83; C106 8.93 16.26 16.88; H107 7.96 15.88 17.22; H108 9.67 15.46 17.00; H109 9.23 17.05 17.58; C110 12.33 18.37 17.57; H111 12.07 19.16 18.28; H112 11.55 18.37 16.81; H113 12.25 17.41 18.10; C114 15.75 19.16 17.69; H115 15.92 18.55 18.58; H116 16.62 19.01 17.04; H117 15.75 20.20 18.00"}, "run_times": ["search for a molecule's low forms with the learned potential OrbMol-v2, 2 runs (10 to 13 atoms): 18 s each on 8 vCPUs (AMD EPYC).", "search for the step's paths with the learned potential PET-MAD and D3(BJ) (117 atoms): 9,592 s on 16 vCPUs (AMD EPYC).", "r²SCAN+rVV10 relaxation, with the learned potential PET-MAD choosing the steps, 10 runs (104 to 117 atoms): 37 to 229 s each on 16 vCPUs (AMD EPYC, Intel Xeon).", "r²SCAN+rVV10 single point, with a search for lower electronic states, 15 runs (104 to 117 atoms): 44 to 86 s each on 16 vCPUs (AMD EPYC, Intel Xeon).", "r²SCAN+rVV10 relaxation of a molecule in the DFT code, with the learned potential PET-MAD choosing the steps, 3 runs (10 to 13 atoms): 21 to 46 s each on 8 vCPUs (AMD EPYC).", "r²SCAN+rVV10 single point of a molecule in the DFT code, with a search for lower electronic states, 5 runs (10 to 13 atoms): 26 to 50 s each on 8 vCPUs (AMD EPYC).", "r²SCAN+rVV10 search for saddles and their ends in the DFT code, with the learned potential PET-MAD choosing the steps (117 atoms): 2,274 s on 16 vCPUs (AMD EPYC).", "rev-vdW-DF2 single point of a molecule in the DFT code, with a search for lower electronic states, 4 runs (10 to 13 atoms): 19 to 33 s each on 8 vCPUs (AMD EPYC).", "RPBE single point of a molecule in the DFT code, with a search for lower electronic states, 4 runs (10 to 13 atoms): 11 to 31 s each on 8 vCPUs (AMD EPYC, Intel Xeon).", "HSE06-D3(BJ) single point of a molecule in the DFT code, with a search for lower electronic states, 4 runs (10 to 13 atoms): 23 to 46 s each on 8 vCPUs (AMD EPYC).", "ωB97M-V single point of a molecule in the DFT code, with a search for lower electronic states, 2 runs (10 to 13 atoms): 67 to 118 s each on 8 vCPUs (AMD EPYC).", "rev-vdW-DF2 single point, with a search for lower electronic states, 4 runs (104 to 117 atoms): 31 to 259 s each on 16 vCPUs (AMD EPYC, Intel Xeon).", "RPBE single point, with a search for lower electronic states, 4 runs (104 to 117 atoms): 21 to 102 s each on 16 vCPUs (AMD EPYC, Intel Xeon).", "HSE06-D3(BJ) single point, with a search for lower electronic states, 2 runs (104 to 107 atoms): 155 to 407 s each on 16 vCPUs (AMD EPYC, AMD EPYC 9755).", "ωB97M-V single point, with a search for lower electronic states, 2 runs (104 to 107 atoms): 1,062 to 1,218 s each on 16 vCPUs (AMD EPYC 9755, Intel Xeon).", "rev-vdW-DF2 single points on 6 structures in the DFT code, with a search for lower electronic states (117 atoms): 267 s on 16 vCPUs (AMD EPYC).", "RPBE single points on 6 structures in the DFT code, with a search for lower electronic states (117 atoms): 324 s on 16 vCPUs (Intel Xeon).", "HSE06-D3(BJ) single points on 6 structures in the DFT code, with a search for lower electronic states (117 atoms): 3,131 s on 16 vCPUs (Intel Xeon).", "ωB97M-V single points on 6 structures in the DFT code, with a search for lower electronic states (117 atoms): 2,707 s on 16 vCPUs (AMD EPYC).", "r²SCAN+rVV10 force constants by finite differences in the DFT code, 7 runs (104 to 117 atoms): 500 to 2,515 s each on 16 vCPUs (AMD EPYC, Intel Xeon).", "r²SCAN+rVV10 force constants by finite differences in the DFT code, 2 runs (10 to 13 atoms): 230 to 507 s each on 8 vCPUs (AMD EPYC).", "search for bound states with the learned potential PET-MAD and D3(BJ) (117 atoms): 333 s on 16 vCPUs (AMD EPYC).", "HSE06-D3(BJ) single point, with a search for lower electronic states (117 atoms): 21 s on one H100.", "ωB97M-V single point, with a search for lower electronic states (117 atoms): 27 s on one H100.", "HSE06-D3(BJ) single point, with a search for lower electronic states (104 atoms): 11 s on one H200.", "ωB97M-V single point, with a search for lower electronic states (104 atoms): 33 s on one H200.", "search for low forms with the learned potential PET-MAD and D3(BJ) (107 atoms): 778 s on 16 vCPUs (Intel Xeon).", "r²SCAN+rVV10 relaxation of a molecule in the DFT code, with the learned potential OrbMol-v2 choosing the steps, 2 runs (10 to 13 atoms): 20 to 28 s each on 16 vCPUs (AMD EPYC).", "a run of the DFT code that needed more memory, 2 runs (10 to 13 atoms): 31 to 49 s each on 8 vCPUs (AMD EPYC).", "ωB97M-V single point of a molecule in the DFT code, with a search for lower electronic states, 2 runs (10 to 13 atoms): 19 s each on one H200."]}